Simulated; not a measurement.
{"formula": "YIr2Al9", "space_group": "I4_1/amd", "property": "Mössbauer parameters", "of": {"nucleus": "193Ir"}, "method": {"name": "r²SCAN", "program": "dft", "known_error": "These runs use's own PAW data, which differ from the ground state's."}, "notes": ["Spin–orbit coupling is left out, which can move the gradients at and beside Ir. In our tests it moved some heavy elements' by next to nothing, and Bi's in Bi₂Se₃ by over half."], "values": {"sites": {"Ir": {"isomer_shift_mm_per_s": 0.56, "quadrupole_splitting_mm_per_s": 2.42, "Vzz_1e21_V_per_m2": 15.4, "asymmetry": 0.34, "Vzz_axis": "at 57° to its shortest bond (to Al)"}}}, "structure": {"origin_choice": 2, "cell": {"a": 10.706, "c": 6.836}, "sites": [["Y", "4a", 0, 0.75, 0.125], ["Ir", "8d", 0, 0, 0.5], ["Al", "4b", 0, 0.25, 0.375], ["Al", "32i", 0.1216, 0.0507, 0.183]], "relaxed_in": "r²SCAN", "starting_structure": "a guess, made by putting other elements into a known structure and scaling its cell"}, "ground_state": {"method": "r²SCAN", "program": "dft", "energy_above_hull_meV_per_atom": 78, "magnetic_order": "none"}, "notes_on_the_results": {"notes": ["The parameters are for atoms at rest. Velocities are for the γ ray of 73 keV. The splitting has the sign of eQVzz, for the ground level's tabulated quadrupole moment Q of +751 mb (Stone, IAEA, INDC(NDS)-0833, 2021).", "By Löwdin's projections in the DFT code, Ir's d orbitals hold 8.22 electrons, and dxy + dx²−y² − (dxz + dyz)/2 − dz² is −0.05, with z along the axis of Vzz. These counts move charge from anions to cations, so they compare only between sites with like neighbours, and to about 0.03 electron. A positive imbalance makes Vzz more positive, but uneven p orbitals, which aren't counted, often outweigh it.", "The isomer shift is against Ir metal, from the density at the nucleus by a straight line that is fitted to the measured shifts of 7 sites. So few sites make the known error itself unsure, and five of them are complex ions, which we calculated in salts of our own choice."]}, "run_times": {"this_property": ["r²SCAN single point with electric field gradients (24 atoms, 500 k-points): 85 s on 4 vCPUs (Intel Xeon).", "r²SCAN single point with electric field gradients on a coarser k-mesh as a check (24 atoms, 256 k-points): 41 s on 4 vCPUs (Intel Xeon).", "r²SCAN single point (24 atoms, 256 k-points): 15 s on 16 vCPUs (AMD EPYC).", "Together these used 12 vCPU-minutes."]}}